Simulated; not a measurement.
{"formula": "V4InAl", "space_group": "P4/mmm", "property": "plasma frequency and Fermi velocity", "method": {"name": "r²SCAN", "program": "The DFT code and BoltzTraP2 26.3.1", "known_error": "In our tests on 28 metals, its plasma frequencies missed the measured ones by 13% in the median and were mostly too high, most of all in the magnets Fe and FeSn, at 1.7 and 2.6 times the measured."}, "notes": ["BoltzTraP2 interpolated the bands from 528 irreducible k-points. The sums over the Fermi surface are at 300 K, without spin–orbit coupling. The plasma frequency is Drude's, unscreened. All electrons are taken to have one mean free path λ, which isn't calculated. Correlations that make electrons heavier are left out.", "These are the figures of the magnetic order that is given, and can change much with that order.", "The remaining notes are on the crystal's structure and ground state.", "r²SCAN can give a metal moments that are too large, or that the real one lacks, and can choose the wrong order."], "values": {"plasma_frequency_eV": 2.92, "rms_fermi_velocity_1e5_m_per_s": 2.09, "resistivity_times_mean_free_path_1e-16_ohm_m2": 12.8, "lowest_plasma_frequency_eV": 0.9, "highest_plasma_frequency_eV": 3.51, "resistivity_times_mean_free_path_along_best_axis_1e-16_ohm_m2": 8.89, "resistivity_times_mean_free_path_along_worst_axis_1e-16_ohm_m2": 117}, "structure": {"cell": {"a": 3.183, "c": 9.036}, "sites": [["V", "2g", 0, 0, 0.3304], ["V", "2h", 0.5, 0.5, 0.1986], ["In", "1a", 0, 0, 0], ["Al", "1d", 0.5, 0.5, 0.5]], "relaxed_in": "r²SCAN", "starting_structure": "a calculated one from the Open Quantum Materials Database"}, "ground_state": {"method": "r²SCAN", "program": "dft", "energy_above_hull_meV_per_atom": 86, "magnetic_order": "antiferromagnetic"}, "notes_on_the_results": {"notes": ["The plasma frequency is 3.51 eV in the ab plane and 0.90 along c, with a root mean square of 2.92. On their own k-mesh, these sums have 1.14 states per eV and atom at the Fermi level.", "The resistivity times λ is 8.89 × 10⁻¹⁶ Ω m² in the ab plane and 117 along c, with a harmonic mean of 12.8."]}, "run_times": {"this_property": ["r²SCAN single point with band energies (6 atoms, 968 k-points, bands at 90 k-points, spin-polarised): 21 s on 4 vCPUs (AMD EPYC).", "r²SCAN single point with band energies, 4 runs (6 atoms, 968 k-points, spin-polarised): from 16 s (bands at 216 k-points) to 20 s (bands at 528 k-points) on 16 vCPUs (AMD EPYC), summing to 69 s.", "BoltzTraP2, band interpolation and Boltzmann transport, 3 runs (6 atoms, 12 bands): from 5 s (90 irreducible k-points) to 10 s (528 irreducible k-points) on 4 vCPUs (AMD EPYC), summing to 21 s.", "Together these used 21 vCPU-minutes."]}}